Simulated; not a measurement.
{"formula": "MnSnTeO6", "space_group": "P321", "property": "band gap and magnetic moments under pressure", "method": {"name": "r²SCAN+U (U = 1.7 eV on Mn), from cells of slightly less and more volume with the shape and atoms relaxed, at 0 K", "program": "dft", "known_error": "In our tests of r²SCAN on nine mostly stiff crystals without moments, the gap's dE/d ln V was on average 1.0 eV from the measured one and its dE/dP 7 meV per GPa, though a soft crystal's error per GPa can be many times that, and those tests say nothing of a magnet's slopes."}, "notes": ["The slopes leave out spin–orbit coupling, which can change them.", "The remaining notes are on the crystal's structure and ground state.", "In our tests on oxides of divalent Mn or Ni, the gap in r²SCAN with a U was mostly too narrow, by up to 1.8 eV.", "r²SCAN+U can choose the wrong magnetic order, or give one to a crystal that really has none."], "caution": "Some of these results are doubtful; see the notes after them.", "structure": {"cell": {"a": 8.827, "c": 4.809}, "sites": [["Mn", "3e", 0.3722, 0, 0], ["Sn", "3f", 0.7006, 0, 0.5], ["Te", "1a", 0, 0, 0], ["Te", "2d", "1/3", "2/3", 0.4913], ["O", "6g", 0.0951, 0.2073, 0.2249], ["O", "6g", 0.1254, 0.5908, 0.2712], ["O", "6g", 0.2243, 0.4548, 0.7144]], "relaxed_in": "r²SCAN+U (U = 1.7 eV on Mn)", "starting_structure": "a calculated one from the Open Quantum Materials Database"}, "values": {"gap_slope_with_pressure_meV_per_GPa": -2.6, "gap_slope_with_log_volume_eV": 0.39, "least_direct_gap_slope_with_log_volume_eV": 0.39, "log_moment_slope_with_log_volume": 0.05, "hydrostatic_bulk_modulus_GPa": 150}, "ground_state": {"method": "r²SCAN+U", "program": "dft", "energy_above_hull_meV_per_atom": 0, "band_gap_eV": 1.15, "band_gap_with_spin_orbit_eV": 1.16, "magnetic_order": "ferrimagnetic", "kind_of_order_is_decided_in_this_method": false}, "notes_on_the_results": {"notes": ["With 2% less and more volume (steps of 0.02 in ln V), and the shape and atoms relaxed, in the same magnetic order, the pressure changes by +3.13 and −2.85 GPa, which is a bulk modulus of 150 GPa. Each 1% of volume changes a by 0.24% and c by 0.51%.", "The r²SCAN+U gap changes by −8 meV when squeezed and by +8 meV when stretched, so dE/d ln V is 0.39 eV and dE/dP is −2.6 meV per GPa.", "The gap stays direct, so the least direct gap has nearly the same slope.", "The integral of the spin density's size, which is 0.55 μB per atom, changes by −0.09% when squeezed and by +0.09% when stretched, so d ln m/d ln V is 0.05. The net moment doesn't change.", "A slope of under 1 eV in the volume is within the method's error, so even its sign is unsure.", "The remaining notes are on the crystal's structure and ground state.", "The magnetic order is undecided, since the lowest states are too close to rank with confidence.", "The gap depends on the order: in r²SCAN+U and on the same k-points, another state, with opposed spins and no net moment, has a gap that is 0.23 eV wider."]}, "run_times": {"this_property": ["r²SCAN+U relaxation in a fixed cell, 7 runs (27 atoms, 144 k-points, spin-polarised): from 51 s (3 steps) to 2.2 min (5 steps) on 16 vCPUs (AMD EPYC), summing to 12 min.", "r²SCAN+U single point with band energies, 3 runs (27 atoms, 144 k-points, bands at 37 k-points, spin-polarised): 53 to 58 s each on 16 vCPUs (AMD EPYC), summing to 2.7 min.", "Together these used 3.8 vCPU-hours."]}}